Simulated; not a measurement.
{"formula": "K3Ac2PuS6", "space_group": "C2/m", "property": "orbital make-up of the electronic states", "method": {"name": "r²SCAN+rVV10, with Löwdin's projections of the states", "program": "our DFT code", "known_error": "In our tests on 61 crystals, our DFT code and VASP agreed within 0.05 eV on a centre and 1 point on a share nine times in ten, but another choice of orbitals often changes a share by 10 to 60% of itself, and typically moves a centre by 0.1 eV, or by 0.3 for an early metal's d and 0.7 for a metal's p."}, "notes": ["Our DFT code projects the states on free atoms' orbitals, made orthogonal by Löwdin's method, and our own script averages over energy, so counts and shares are approximate.", "A shell's centre is the mean energy of the middle 80% of its filled states, over all its element's atoms, and its marks are the means around their 10% and 90% points. Its count includes its share of the bonds, so a formally empty shell has one too.", "Energies are from the valence-band top, and states are counted down to −12 eV, or −17 for K 3p, Ac 6d, Pu 6d and S 3p. A shell may have gaps between its marks, so its centre is a mean and needn't be a level. Weight in a distant band can pull a mark far out, and the centre too.", "In reality the 5f states of Pu are much changed by spin–orbit coupling and by correlation, which are left out, so their figures are only a rough guide.", "The shares of the highest filled and the lowest empty state are means over any states that are degenerate with them. Those within 0.3 eV can differ, since a flatter band nearby can outweigh that state.", "The rest of the states lies in shells that aren't named, such as most elements' outer s, or in no orbital, as between the atoms. Most metals' empty p shells aren't projected on, so their neighbours' counts and shares take in part of that weight.", "The d shells of Ac and Pu are wide enough to take in part of the neighbours' states, so their weight in the filled states can be too high.", "The f shell of Ac is empty in the free atom, so its count is mixed in from other states, and its weight in the filled states depends much on the projection.", "The remaining notes are on the crystal's structure and ground state.", "A partly filled 5f shell has several states in r²SCAN, and a calculation can end in one that is up to 0.1 eV per atom above the lowest, with another gap and another ranking of the magnetic orders.", "r²SCAN puts the filled 5f levels of plutonium too high and the empty ones too low, so the real gap may be much wider than r²SCAN's.", "With spin–orbit coupling a gap in r²SCAN+rVV10 is usually too narrow, so it needn't be nearer the real one than the gap without.", "r²SCAN+rVV10 can choose the wrong magnetic order, or give one to a crystal that really has none."], "caution": "The crystal's structure or ground state is in some doubt; see the notes after the results.", "values": {"filled_shells": {"K 3p": {"electrons_per_atom": 6.0, "centre_eV": -13.83, "lower_mark_eV": -13.9, "upper_mark_eV": -13.7}, "Ac 6d": {"electrons_per_atom": 1.8, "centre_eV": null, "lower_mark_eV": null, "upper_mark_eV": -2.1}, "Ac 5f": {"electrons_per_atom": 0.5, "centre_eV": -3.03, "lower_mark_eV": -10.9, "upper_mark_eV": -1.6}, "Pu 6d": {"electrons_per_atom": 2.0, "centre_eV": null, "lower_mark_eV": null, "upper_mark_eV": -2.2}, "Pu 5f": {"electrons_per_atom": 5.3, "centre_eV": -0.53, "lower_mark_eV": -2.0, "upper_mark_eV": 0.0}, "S 3p": {"electrons_per_atom": 4.8, "centre_eV": -2.38, "lower_mark_eV": -3.3, "upper_mark_eV": -1.7}}, "shares_within_0.3_eV_of_the_valence_band_top_percent": {"Pu 5f": 92, "S 3p": 6, "Ac 6d": 1, "the rest": 1}, "shares_within_0.3_eV_of_the_conduction_band_bottom_percent": {"Pu 5f": 88, "S 3p": 6, "Ac 6d": 2, "Ac 5f": 1, "the rest": 2}, "shares_of_the_highest_filled_state_percent": {"Pu 5f": 98, "S 3p": 1}, "shares_of_the_lowest_empty_state_percent": {"Pu 5f": 91, "Ac 6d": 4, "S 3p": 3, "the rest": 2}, "other_spins_edge_below_the_valence_band_top_eV": 1.51, "other_spins_edge_above_the_conduction_band_bottom_eV": 0.7, "top_and_bottom_have_opposite_spins": false}, "structure": {"cell": {"a": 7.473, "b": 12.994, "c": 7.688, "beta": 109}, "sites": [["K", "2a", 0, 0, 0], ["K", "4g", 0, 0.3334, 0], ["Ac", "4h", 0, 0.1667, 0.5], ["Pu", "2d", 0, 0.5, 0.5], ["S", "4i", 0.2524, 0, 0.7133], ["S", "8j", 0.2307, 0.3402, 0.7145]], "relaxed_in": "r²SCAN+rVV10", "starting_structure": "a calculated one from the Alexandria database"}, "ground_state": {"method": "r²SCAN+rVV10", "program": "our DFT code", "energy_above_hull_meV_per_atom": 9, "magnetic_order": "ferromagnetic", "kind_of_order_is_decided_in_this_method": false}, "notes_on_the_results": {"notes": ["Part of Ac 6d lies far down, among the s bands, which pull its lower mark down to −12.2 eV, and can pull its centre too, which comes out at −4.20 eV, so neither is given as a value.", "Part of Pu 6d lies far down, among the s bands, which pull its lower mark down to −12.7 eV, and can pull its centre too, which comes out at −4.62 eV, so neither is given as a value.", "The highest energy at which K 3p holds most of the states is −13.75 eV, and the next band begins 1.15 eV above that.", "The remaining notes are on the crystal's structure and ground state.", "The ground state's moments on plutonium are the spins alone, without the orbital moments that spin–orbit coupling brings. The real moments on plutonium, and their order, may be quite different, or they may vanish.", "The magnetic order is undecided, since the lowest states are too close to rank with confidence. The spins lie 7.5 Å or more apart and hardly couple, so they would be paramagnetic at all but the lowest temperatures."]}, "run_times": {"this_property": ["Our DFT code, r²SCAN+rVV10 single point with density of states (12 atoms, 4×4×4 k-mesh, 648-point k-mesh for the density of states, spin-polarised): 3.2 min on 16 vCPUs (Intel Xeon)."]}}